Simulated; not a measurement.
{"formula": "SrPt2Sb2", "space_group": "C2/m", "property": "plasma frequency and Fermi velocity", "method": {"name": "r²SCAN", "program": "The DFT code and BoltzTraP2 26.3.1", "known_error": "In our tests on 28 metals, its plasma frequencies missed the measured ones by 13% in the median and were mostly too high, most of all in the magnets Fe and FeSn, at 1.7 and 2.6 times the measured."}, "notes": ["BoltzTraP2 interpolated the bands from 475 irreducible k-points. The sums over the Fermi surface are at 300 K, without spin–orbit coupling. The plasma frequency is Drude's, unscreened. All electrons are taken to have one mean free path λ, which isn't calculated. Correlations that make electrons heavier are left out."], "caution": "The crystal's structure or ground state is in some doubt; see the notes after the results.", "structure": {"cell": {"a": 6.394, "b": 6.989, "c": 6.137, "beta": 118.74}, "sites": [["Sr", "2a", 0, 0, 0], ["Pt", "4h", 0, 0.2053, 0.5], ["Sb", "4i", 0.3997, 0, 0.7179]], "relaxed_in": "r²SCAN", "starting_structure": "a calculated one from the Alexandria database"}, "values": {"plasma_frequency_eV": 4.54, "rms_fermi_velocity_1e5_m_per_s": 6.9, "resistivity_times_mean_free_path_1e-16_ohm_m2": 17.0, "lowest_plasma_frequency_eV": 4.46, "highest_plasma_frequency_eV": 4.67, "resistivity_times_mean_free_path_along_best_axis_1e-16_ohm_m2": 16.5, "resistivity_times_mean_free_path_along_worst_axis_1e-16_ohm_m2": 18.0}, "ground_state": {"method": "r²SCAN", "program": "dft", "energy_above_hull_meV_per_atom": 54, "magnetic_order": "none"}, "notes_on_the_results": {"notes": ["The plasma frequency is 4.67 eV at 4° from the normal to the bc plane, 4.48 along b and 4.46 at 4° from c, with a root mean square of 4.54. On their own k-mesh, these sums have 0.40 states per eV and atom at the Fermi level.", "The resistivity times λ is 16.5 × 10⁻¹⁶ Ω m² along b, 16.6 at 11° from the normal to the bc plane and 18.0 at 11° from c, with a harmonic mean of 17.0.", "The remaining notes are on the crystal's structure and ground state.", "Another structure of this formula, one built by analogy with a form of SrPd₂Sb₂, in space group P4/nmm, lies 52 meV per atom below the crystal."]}, "run_times": {"this_property": ["r²SCAN single point with band energies (5 atoms, 360 k-points, bands at 201 k-points): 37 s on 4 vCPUs (Intel Xeon).", "r²SCAN single point with band energies, 2 runs (5 atoms, 360 k-points): 15 s (bands at 320 k-points) and 19 s (bands at 475 k-points) on 16 vCPUs (Intel Xeon).", "BoltzTraP2, band interpolation and Boltzmann transport, 2 runs (5 atoms, 4 bands): 8 s (475 irreducible k-points) and 9 s (201 irreducible k-points) on 4 vCPUs (AMD EPYC).", "Together these used 13 vCPU-minutes."]}}